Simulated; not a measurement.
{"formula": "Cs6SI2Br2", "space_group": "C2/m", "property": "relaxed structure and formation energy", "method": {"name": "r²SCAN+rVV10", "program": "dft"}, "notes": ["A learned potential took the relaxation's first steps, and DFT finished it. No distortion of lower symmetry was looked for, except any that an order of spins or orbitals brings, so the crystal may be unstable against one.", "The values with spin–orbit coupling rest on a further run, with no atom moved. All the others leave it out.", "The hull is built from a list of measured and predicted phases of these elements, in the same method. Most of those were relaxed by a learned potential and then loosely by DFT, which in a few left the potential's cell as it was.", "A label such as Cs1 counts that element's sites, in the structure's order.", "Our list of phases has no other structure of this formula, so none was compared.", "The gap in r²SCAN+rVV10 is typically 20 to 30% too narrow, by our tests."], "values": {"formation_energy_eV_per_atom": -1.671, "energy_above_hull_meV_per_atom": 82, "cohesive_energy_eV_per_atom": 2.91, "band_gap_eV": 2.04, "gap_is_direct": true, "least_direct_gap_eV": 2.04, "density_g_per_cm3": 3.39, "volume_Å3_per_atom": 55.34, "magnetic_order": "none", "formation_energy_with_spin_orbit_eV_per_atom": -1.666, "band_gap_with_spin_orbit_eV": 2.04, "least_direct_gap_with_spin_orbit_eV": 2.04, "dimensions_of_bonding": 3, "is_polar": false, "nearest_neighbours_Å": {"Cs–S": 3.32, "Cs–Br": 3.57, "Cs–I": 3.84}, "neighbours": {"Cs1": "1 S at 3.32 Å, 2 Br at 3.61 Å and 2 I at 3.86 Å [CsSBr₂I₂ square pyramid]", "Cs2": "1 S at 3.39 Å, 2 Br at 3.57 and 3.65 Å and 2 I at 3.84 and 3.89 Å [CsSBr₂I₂ square pyramid]", "S": "6 Cs (2 at 3.32 and 4 at 3.39 Å)", "I": "6 Cs (2 at 3.84, 2 at 3.86 and 2 at 3.89 Å)", "Br": "6 Cs (2 at 3.57, 2 at 3.61 and 2 at 3.65 Å)"}, "lowest_mixture_of_other_formulas": [{"formula": "CsBr", "space_group": "Pm-3m", "share_of_atoms": 0.364, "formation_energy_eV_per_atom": -2.06, "structure_is_from": "the Materials Project"}, {"formula": "CsI", "space_group": "Pm-3m", "share_of_atoms": 0.364, "formation_energy_eV_per_atom": -1.802, "structure_is_from": "the Materials Project"}, {"formula": "Cs2S", "space_group": "Pnma", "share_of_atoms": 0.273, "formation_energy_eV_per_atom": -1.279, "structure_is_from": "the Materials Project"}], "energy_above_that_mixture_meV_per_atom": 82}, "structure": {"cell": {"a": 9.1, "b": 15.251, "c": 9.252, "beta": 108.54}, "sites": [["Cs", "4i", 0.2249, 0, 0.7796], ["Cs", "8j", 0.2216, 0.1627, 0.2101], ["S", "2a", 0, 0, 0], ["I", "4h", 0, 0.1784, 0.5], ["Br", "4g", 0, 0.3411, 0]], "relaxed_in": "r²SCAN+rVV10", "before_relaxation": {"source": "a calculated one from the Alexandria database", "space_group": "C2/m", "cell": {"a": 9.312, "b": 15.619, "c": 9.487, "beta": 109.08}, "sites": [["Cs", "4i", 0.2208, 0, 0.7865], ["Cs", "8j", 0.2177, 0.1627, 0.2101], ["S", "2a", 0, 0, 0], ["I", "4h", 0, 0.1763, 0.5], ["Br", "4g", 0, 0.3401, 0]]}}, "notes_on_the_results": {"notes": ["The formation energy is relative to bcc Cs, orthorhombic S₈, solid I₂ and solid Br₂.", "No moments survive from a start with parallel spins.", "The band gap is direct, at Γ. The valence bands are as high at the zone-boundary point k = (0, 1, 0), to within 0.01 eV. Here k is in the reciprocal axes of the conventional cell."], "on_the_method": {"known_error": "On compounds with a large volume per atom in our tests, it missed measured formation enthalpies by 0.06 eV per atom and volumes by 1.7% on average. Its competing phases and elements may have used any of our builds. Put on one zero, their energies agreed within 0.13 meV per atom in nine of ten, but about one magnetic run in fifty ended in another state."}}, "run_times": {"relaxation_and_ground_state": ["The learned potential PET-MAD, first guess at the structure, which DFT may not use (11 atoms): 14 s on 4 vCPUs (AMD EPYC).", "r²SCAN+rVV10 single point (11 atoms, 3×3×3 k-mesh, spin-polarised): 15 s on 16 vCPUs (Intel Xeon).", "r²SCAN+rVV10 single point (11 atoms, 16 k-points): 20 s on 4 vCPUs (Intel Xeon).", "r²SCAN+rVV10 relaxation, 2 runs (11 atoms): 15 s (3×3×3 k-mesh, 7 steps) and 22 s (64 k-points, 2 steps) on 16 vCPUs (Intel Xeon).", "r²SCAN+rVV10 single point with band energies, 2 runs (11 atoms, 3×3×3 k-mesh): 12 s (bands at 36 k-points) and 19 s (bands at 58 k-points) on 16 vCPUs.", "r²SCAN+rVV10+SOC single point with band energies (11 atoms, 16 k-points, bands at 10 k-points): 23 s on 16 vCPUs (Intel Xeon).", "Together these used 31 vCPU-minutes."]}}